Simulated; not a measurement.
{"formula": "Fe3Rh2Pd", "space_group": "P4/mmm", "property": "Bader charges", "method": {"name": "r²SCAN, with Bader's analysis of the density", "program": "our DFT code", "known_error": "In our tests on over 100 crystals, our DFT code's and VASP's mean charges of an element differed by 0.01 e in the median, and by about 0.3 e at most, in perchlorates, where our DFT code's match a calculation with all the electrons."}, "notes": ["A Bader charge is not an oxidation state: in a salt it's usually smaller, and in an alloy it also counts how the atoms share the space.", "Our own script averages the atoms' charges, and gives any maximum of the density on a bond between two like atoms of a non-metal or metalloid to those atoms.", "Electrons between the atoms, as in an electride, count as an atom's unless the density has a maximum there.", "The remaining notes are on the crystal's structure and ground state.", "r²SCAN puts the magnetic metals Cr, Fe and Co too low in energy beside many of their compounds, so one that has been made can seem unstable, most of all where that element is among its competing phases.", "r²SCAN can give a metal moments that are too large, or that the real one lacks, and can choose the wrong order."], "caution": "The crystal's structure or ground state is in some doubt; see the notes after the results.", "structure": {"cell": {"a": 2.877, "c": 9.876}, "sites": [["Fe", "1a", 0, 0, 0], ["Fe", "2g", 0, 0, 0.3237], ["Rh", "2h", 0.5, 0.5, 0.1605], ["Pd", "1d", 0.5, 0.5, 0.5]], "relaxed_in": "r²SCAN", "starting_structure": "a calculated one from the Alexandria database"}, "values": {"mean_charges_e": {"Fe": 0.66, "Rh": -0.69, "Pd": -0.62}, "mean_basin_volumes_Å3": {"Fe": 10.6, "Rh": 16.4, "Pd": 17.1}}, "ground_state": {"method": "r²SCAN", "program": "our DFT code", "energy_above_hull_meV_per_atom": 54, "magnetic_order": "ferromagnetic", "kind_of_order_is_decided_in_this_method": false}, "notes_on_the_results": {"notes": ["The remaining notes are on the crystal's structure and ground state.", "The magnetic order is undecided, since the lowest states are too close to rank with confidence.", "The ground state leaves out spin–orbit coupling, which is strong on Rh, and can change or remove the moments, and with them the order and any gap."]}, "run_times": {"this_property": ["Our DFT code, r²SCAN single point with Bader charges (6 atoms, 1,152 k-points, spin-polarised): 65 s on 4 vCPUs (AMD EPYC)."]}}